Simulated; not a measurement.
{"formula": "Ra3PuSe7", "space_group": "Imm2", "property": "electric field gradients and quadrupole couplings", "method": {"name": "r²SCAN+rVV10", "program": "dft", "known_error": "In our tests on 74 crystals, none a known magnet or with a U, 83 quadrupole couplings lay typically 10% from the measured ones, but small ones can be far off, and in four salts with nearly degenerate d orbitals Fe's Mössbauer splittings were mostly 1.6 to 3 times too large."}, "notes": ["The gradients are for atoms at rest. Vzz is the tensor's principal value of largest size. A site's number counts its element's sites in the structure's order.", "Spin–orbit coupling is left out, which can move the gradients at and beside Pu. In our tests it moved some heavy elements' by next to nothing, and Bi's in Bi₂Se₃ by over half.", "We haven't compared a gradient at Ra1 and Ra2 with measurement, so the known error doesn't cover it.", "The gradients are those of the magnetic state, whose order, uneven filling of the orbitals or slight distortion can give a site a gradient or an asymmetry that the structure's symmetry forbids. Where it makes a site's atoms differ, the largest is given.", "The remaining notes are on the crystal's structure and ground state.", "Nearly all the compounds of Ra from which the hull is built are copies of like elements' compounds, so a missing competing phase is likelier than usual.", "A partly filled 5f shell has several states in r²SCAN, and a calculation can end in one that is up to 0.1 eV per atom above the lowest, with another gap and another ranking of the magnetic orders.", "r²SCAN puts the filled 5f levels of plutonium too high and the empty ones too low, so the real gap may be much wider than r²SCAN's.", "r²SCAN+rVV10 can choose the wrong magnetic order, or give one to a crystal that really has none."], "caution": "Some of these results are doubtful; see the notes after them.", "structure": {"cell": {"a": 5.853, "b": 12.646, "c": 9.622}, "sites": [["Ra", "2a", 0, 0, 0], ["Ra", "4d", 0, 0.2582, 0.2929], ["Pu", "2b", 0, 0.5, 0.9131], ["Se", "2a", 0, 0, 0.3626], ["Se", "4c", 0.2969, 0, 0.6928], ["Se", "4d", 0, 0.2718, 0.948], ["Se", "4d", 0, 0.4058, 0.6264]], "relaxed_in": "r²SCAN+rVV10", "starting_structure": "a guess, made by putting other elements into another crystal's structure, with its cell estimated from like compounds, by learned potentials and a fit to DFT's volumes"}, "values": {"sites": {"Ra1": {"Vzz_1e21_V_per_m2": 4.68, "asymmetry": 0.87, "Vzz_axis": "towards a neighbouring Se"}, "Ra2": {"Vzz_1e21_V_per_m2": 17.3, "asymmetry": 0.37, "Vzz_axis": "at 73° to its shortest bond (to Se)"}, "Pu": {"Vzz_1e21_V_per_m2": null}, "Se1": {"Vzz_1e21_V_per_m2": -8.51, "asymmetry": 0.36}, "Se2": {"Vzz_1e21_V_per_m2": 56.8, "asymmetry": 0.29}, "Se3": {"Vzz_1e21_V_per_m2": -5.54, "asymmetry": 0.99}, "Se4": {"Vzz_1e21_V_per_m2": 54.9, "asymmetry": 0.2}}}, "ground_state": {"method": "r²SCAN+rVV10", "program": "dft", "energy_above_hull_meV_per_atom": 23, "magnetic_order": "antiferromagnetic"}, "notes_on_the_results": {"notes": ["In 10²¹ V/m², Vzz comes out as −8.97 (asymmetry 0.42) at Pu. That isn't given as a value, since the f shell may be partly filled, and this calculation can't be relied on for which of its orbitals are filled.", "Where the asymmetry is near 1, Vzz's sign and axis say little.", "The remaining notes are on the crystal's structure and ground state.", "The ground state's moments on plutonium are the spins alone, without the orbital moments that spin–orbit coupling brings. The real moments on plutonium, and their order, may be quite different, or they may vanish.", "In its magnetic order, a distortion strains the crystal by up to 0.6% and shifts atoms by up to 0.07 Å, which is averaged out in the structure that is given.", "The ground state's band edges weren't searched for again with spin–orbit coupling, so its gap with that may be too wide."]}, "run_times": {"this_property": ["r²SCAN+rVV10 single point with electric field gradients (22 atoms, 72 k-points, spin-polarised): 3.7 min on 16 vCPUs (Intel Xeon)."]}}